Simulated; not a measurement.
{"material": "amorphous As₂₅Sn₇Se₆₈", "family": "infrared chalcogenide glasses", "design": {"base": "Se", "second": "As", "second_percent": 25, "third": "Sn", "third_percent": 7, "fourth": null, "fourth_percent": 0}, "nominal_atomic_percent": {"As": 25.0, "Se": 68.0, "Sn": 7.0}, "method": "One cell of this glass, which learned potentials quenched from the melt and DFT then relaxed. One cell's values scatter about the glass's. The melts were cooled under a load, which was chosen to bring six trial glasses near their measured densities. So fast a quench leaves more disorder than a real glass has, and the composition may really crystallise or unmix. VASP then calculated the cells in r²SCAN+rVV10 at one k-point, without spin. A cell counts as relaxed if no force is over 0.15 eV/Å. A learned potential proposes how the ions follow a strain or a field, and directions in which it slides are pinned. That can leave one cell's modulus a fifth too high. The moduli are Voigt's averages, an upper bound. Neighbours are counted within 0.4 Å of the sum of their covalent radii but not across four-membered rings, and their means are over the atoms. The mean bond length averages each kind of bond's median. The formation energy is from the elements' crystals and molecules, whose runs had their own cutoff and k-meshes, with no correction. The electrons' responses are plain r²SCAN's. The spectrum is of independent electrons on a finer mesh, with the empty bands raised by HSE06's shift. Tauc's line is fitted where α is 100,000 to 400,000 per cm. The index is at 1550 nm, from that spectrum alone. The index leaves out the defects' absorption, below the Tauc gap or under 0.25 eV in r²SCAN. A nearly gapless cell's index can be a fifth from the others'.", "check_against_measurements": {"summary": "Against measurements on chalcogenide films and glasses, this method's mean error, and its root-mean-square error in a change, were: density 3% low and 4% (32 cases, and 1 with no value); Young's modulus 14% low and 20% (32 cases); index 7% high and 11% (18 cases); dielectric constant κ 4% high and 24% (8 cases, and 2 with no value); Tauc gap 22% low and 29% (27 cases). Over amorphous materials of all sorts, they were 1% high and 2% for 50 bond lengths, and 1% high and 13% for 53 coordination numbers. Between like materials the Tauc gap did no better than predicting no change. There were too few cases to judge dielectric constant κ. No formation energy or thermal conductivity was compared.", "properties": {"density": {"bar": "met", "least_change_taken_as_resolved": "10%"}, "Young's modulus": {"bar": "missed, with an error in a change of 20%, against a bar of 13% and 44% for predicting no change", "least_change_taken_as_resolved": "22%"}, "refractive index": {"bar": "missed, with an error in a change of 11%, against a bar of 3.5% and 22% for predicting no change", "least_change_taken_as_resolved": "13%"}, "mean bond length": {"bar": "missed, with an error in a change of 2.7% among films, against a bar of 2% and 22% for predicting no change", "least_change_taken_as_resolved": "4%"}, "mean coordination number": {"bar": "missed, with an error in a change of 13% (15% among films), against a bar of 10% and 69% for predicting no change", "least_change_taken_as_resolved": "17%"}}, "failed": {"Tauc gap, between like materials": "an error in a change of 29%, against a bar of 9% and 24% for predicting no change"}}, "atoms_in_the_cell": {"As": 24, "Se": 66, "Sn": 7}, "density_g_per_cm3": 4.575, "youngs_modulus_gpa": 18.376, "mean_coordination": 2.412, "mean_bond_length_angstrom": 2.454, "formation_energy_ev_per_atom": -0.077, "bulk_modulus_gpa": 14.768, "shear_modulus_gpa": 7.108, "failures": [], "structure_from_the_learned_potential": {"cubic_cell_side_angstrom": 14.258, "positions_angstrom": {"As": [[10.966, 5.046, 5.56], [9.473, 7.857, 3.795], [6.43, 11.595, 7.866], [2.915, 1.55, 8.155], [4.935, 11.871, 0.578], [3.05, 10.336, 11.9], [13.926, 4.628, 3.071], [3.45, 0.73, 1.49], [13.716, 13.779, 3.023], [6.322, 6.619, 13.532], [6.66, 4.134, 3.24], [5.876, 8.002, 4.082], [9.912, 13.727, 11.611], [7.257, 5.115, 11.736], [13.069, 11.765, 7.774], [4.494, 13.569, 5.834], [13.878, 2.173, 0.833], [13.781, 12.804, 11.205], [13.605, 5.726, 11.815], [2.171, 0.861, 12.621], [9.267, 1.738, 3.777], [0.305, 7.693, 0.175], [9.938, 6.641, 8.025], [4.437, 2.886, 11.175]], "Se": [[7.165, 11.082, 1.248], [3.958, 9.599, 9.749], [9.398, 13.539, 13.952], [9.606, 5.292, 11.841], [1.473, 9.795, 0.49], [5.101, 11.514, 12.446], [10.906, 7.323, 0.475], [12.813, 3.7, 5.011], [12.093, 4.291, 9.002], [14.254, 0.09, 9.417], [4.241, 0.509, 11.371], [6.472, 13.903, 7.176], [1.853, 5.952, 0.852], [10.054, 14.246, 7.879], [13.3, 6.277, 9.506], [7.821, 10.514, 6.159], [9.777, 8.781, 9.119], [2.129, 11.806, 3.985], [12.584, 11.664, 2.625], [8.302, 3.187, 8.141], [2.054, 13.496, 0.159], [10.851, 8.997, 2.166], [7.513, 4.394, 6.321], [5.619, 14.16, 0.823], [13.116, 0.077, 5.288], [11.418, 8.648, 12.86], [8.639, 11.291, 13.737], [7.134, 8.611, 12.492], [10.174, 5.601, 3.349], [3.047, 2.526, 14.168], [3.164, 12.621, 7.642], [6.822, 6.104, 9.636], [1.064, 2.958, 7.713], [9.234, 2.494, 1.437], [4.11, 6.537, 12.657], [6.941, 1.943, 4.305], [3.247, 5.636, 8.371], [7.534, 7.627, 2.387], [0.157, 9.794, 7.527], [4.291, 3.924, 2.817], [1.943, 7.094, 7.085], [6.797, 2.797, 11.873], [0.87, 2.558, 2.929], [1.928, 12.239, 10.83], [10.156, 1.863, 11.518], [10.397, 2.279, 7.457], [11.64, 7.235, 6.417], [12.372, 11.229, 10.032], [3.605, 8.551, 6.189], [3.275, 5.14, 4.609], [0.248, 8.049, 3.969], [8.181, 11.656, 9.529], [11.192, 10.902, 6.483], [0.805, 7.631, 12.081], [7.029, 3.243, 1.034], [7.865, 6.778, 6.713], [9.199, 13.563, 3.655], [6.054, 10.395, 4.592], [1.078, 4.021, 11.628], [4.804, 3.016, 8.814], [3.571, 1.53, 5.833], [7.695, 13.701, 10.658], [12.599, 4.194, 1.081], [12.362, 2.128, 12.238], [4.348, 8.587, 2.337], [12.149, 0.665, 1.622]], "Sn": [[13.891, 2.615, 9.976], [10.813, 13.279, 5.61], [2.187, 10.709, 6.305], [2.445, 7.042, 3.089], [0.456, 10.304, 2.793], [9.4, 7.861, 11.489], [4.433, 7.112, 10.149]]}}, "structure_relaxed_by_dft": {"cubic_cell_side_angstrom": 14.171, "positions_angstrom": {"As": [[10.885, 4.967, 5.608], [9.327, 7.769, 3.884], [6.448, 11.461, 7.668], [2.9, 1.517, 8.1], [4.986, 11.842, 0.52], [3.107, 10.238, 11.846], [13.745, 4.702, 3.041], [3.522, 0.762, 1.489], [13.613, 13.761, 2.973], [6.287, 6.479, 13.516], [6.528, 4.134, 3.304], [5.793, 7.961, 4.005], [9.774, 13.743, 11.456], [7.303, 5.029, 11.724], [12.929, 11.654, 7.75], [4.455, 13.477, 5.752], [13.753, 2.244, 0.76], [13.717, 12.69, 11.134], [13.59, 5.733, 11.727], [2.107, 0.851, 12.581], [9.168, 1.684, 3.713], [0.303, 7.751, 0.123], [9.881, 6.623, 8.002], [4.486, 2.855, 11.134]], "Se": [[7.189, 11.017, 1.212], [3.919, 9.477, 9.675], [9.26, 13.586, 13.808], [9.641, 5.274, 11.836], [1.524, 9.809, 0.488], [5.166, 11.417, 12.308], [10.785, 7.361, 0.594], [12.668, 3.59, 4.886], [12.015, 4.224, 9.07], [14.128, 0.032, 9.311], [4.154, 0.487, 11.289], [6.432, 13.802, 7.118], [1.772, 5.96, 0.858], [9.979, 14.03, 7.795], [13.199, 6.25, 9.427], [7.887, 10.442, 5.935], [9.672, 8.758, 9.091], [2.094, 11.802, 3.938], [12.45, 11.683, 2.472], [8.338, 3.078, 8.129], [2.11, 13.4, 0.229], [10.736, 8.998, 2.326], [7.551, 4.27, 6.284], [5.676, 14.137, 0.716], [13.019, 14.146, 5.282], [11.346, 8.647, 12.873], [8.759, 11.261, 13.694], [7.072, 8.519, 12.488], [10.055, 5.523, 3.418], [3.024, 2.546, 14.063], [3.148, 12.544, 7.573], [6.834, 5.971, 9.599], [1.023, 2.895, 7.679], [9.149, 2.591, 1.401], [4.092, 6.393, 12.61], [6.845, 1.881, 4.253], [3.366, 5.59, 8.24], [7.483, 7.543, 2.348], [0.191, 9.727, 7.608], [4.161, 3.919, 2.819], [1.939, 7.094, 7.123], [6.848, 2.709, 11.863], [0.862, 2.681, 2.839], [1.942, 12.114, 10.736], [10.147, 1.96, 11.434], [10.445, 2.133, 7.486], [11.604, 7.173, 6.397], [12.302, 11.068, 10.02], [3.608, 8.544, 6.176], [3.153, 5.129, 4.596], [0.172, 8.083, 3.965], [7.958, 11.542, 9.58], [11.105, 10.719, 6.425], [0.858, 7.656, 11.943], [6.947, 3.334, 1.068], [7.818, 6.688, 6.672], [9.072, 13.41, 3.557], [6.009, 10.355, 4.488], [1.201, 4.068, 11.494], [4.835, 2.93, 8.751], [3.548, 1.534, 5.779], [7.543, 13.686, 10.51], [12.497, 4.266, 0.98], [12.358, 1.944, 12.21], [4.267, 8.579, 2.263], [12.014, 0.792, 1.662]], "Sn": [[13.857, 2.569, 9.989], [10.702, 13.084, 5.5], [2.121, 10.65, 6.235], [2.37, 7.062, 3.086], [0.404, 10.311, 2.755], [9.345, 7.835, 11.481], [4.461, 7.011, 10.112]]}}, "run_times": ["melt and quench on a learned NEP in LAMMPS, and an anneal on PET-MAD-S 1.6, 6 runs (97 to 103 atoms): 856 to 1,405 s each on 4 vCPUs (AMD EPYC).", "r²SCAN+rVV10 relaxation in VASP, 6 runs (97 to 103 atoms): 476 to 2,268 s each on 16 vCPUs (AMD EPYC, Intel Xeon).", "r²SCAN response to a field in VASP, with no result: 71 s on 16 vCPUs (Intel Xeon).", "r²SCAN+rVV10 elastic constants in VASP, 6 runs (97 to 103 atoms): 797 to 1,978 s each on 16 vCPUs (AMD EPYC, Intel Xeon).", "HSE06 levels in VASP, 4 runs (97 to 103 atoms): 244 to 1,634 s each on 16 vCPUs (AMD EPYC, Intel Xeon).", "r²SCAN optical spectrum in VASP, 4 runs (97 to 103 atoms): 375 to 1,117 s each on 16 vCPUs (AMD EPYC, Intel Xeon).", "r²SCAN response to a field in VASP, 3 runs (97 to 103 atoms): 1,679 to 2,751 s each on 16 vCPUs (AMD EPYC).", "r²SCAN+rVV10 force constants in VASP, 3 runs (97 to 103 atoms): 456 to 671 s each on 16 vCPUs (AMD EPYC, Intel Xeon)."]}